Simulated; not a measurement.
{"formula": "CuNiF6", "space_group": "R-3", "property": "relaxed structure and formation energy", "method": {"name": "r²SCAN+U (U = 2.4 eV on Ni)", "program": "dft", "known_error": "On oxides and halides with a U in our tests, it missed measured formation enthalpies by 0.03 eV per atom and volumes by 1% on average. Its competing phases and elements may have used any of our builds. Put on one zero, their energies agreed within 0.13 meV per atom in nine of ten, but about one magnetic run in fifty ended in another state."}, "notes": ["A learned potential took the relaxation's first steps, and DFT finished it. No distortion of lower symmetry was looked for, except any that an order of spins or orbitals brings, so the crystal may be unstable against one.", "The hull is built from a list of measured and predicted phases of these elements, in the same method. Most of those were relaxed by a learned potential and then loosely by DFT, which in a few left the potential's cell as it was.", "The energies of the metals with a U, and of O₂, F₂ and Cl₂, each have a shift that is fitted to measured formation enthalpies.", "In our tests on fluorides of Cr and Co, the method favoured the metal's higher valence by about 0.2 eV per metal atom, which bears on the energy above the hull.", "The formation energy is relative to fcc Cu, Ni's fitted energy and F₂'s fitted energy.", "Our list of phases has no other structure of this formula, so none was compared.", "r²SCAN+U can choose the wrong magnetic order, or give one to a crystal that really has none."], "caution": "Some of these results are doubtful; see the notes after them.", "values": {"formation_energy_eV_per_atom": -1.742, "energy_above_hull_meV_per_atom": 21, "band_gap_eV": 1.61, "gap_is_direct": false, "least_direct_gap_eV": 1.65, "density_g_per_cm3": 4.37, "volume_Å3_per_atom": 11.23, "magnetic_order": "ferrimagnetic", "kind_of_order_is_decided_in_this_method": false, "net_moment_μB_per_formula_unit": 1.0, "dimensions_of_bonding": 3, "is_polar": false, "nearest_neighbours_Å": {"Cu–F": 1.88, "Ni–F": 1.89}, "neighbours": {"Cu": "6 F at 1.88 Å [CuF₆ octahedron]", "Ni": "6 F at 1.89 Å [NiF₆ octahedron]", "F": "1 Cu at 1.88 Å and 1 Ni at 1.89 Å (Cu–F–Ni 141°)"}, "shortest_distances_of_other_pairs_Å": {"Cu–Ni": 3.56}, "lowest_mixture_of_other_formulas": [{"formula": "CuF3", "space_group": "R-3c", "share_of_atoms": 0.5, "formation_energy_eV_per_atom": -1.678, "structure_is_from": "our own calculations"}, {"formula": "NiF3", "space_group": "R-3", "share_of_atoms": 0.5, "formation_energy_eV_per_atom": -1.849, "structure_is_from": "the Materials Project"}], "energy_above_that_mixture_meV_per_atom": 21}, "structure": {"cell": {"a": 4.894, "c": 12.991}, "sites": [["Cu", "3a", 0, 0, 0], ["Ni", "3b", 0, 0, 0.5], ["F", "18f", -0.0011, 0.3724, 0.2499]], "relaxed_in": "r²SCAN+U (U = 2.4 eV on Ni)", "before_relaxation": {"source": "a calculated one from the Materials Cloud three-dimensional crystals database, as copied in the data set Massive Atomic Diversity", "space_group": "R-3", "cell": {"a": 4.861, "c": 12.968}, "sites": [["Cu", "3a", 0, 0, 0], ["Ni", "3b", 0, 0, 0.5], ["F", "18f", 0.0123, 0.38, 0.2476]]}}, "notes_on_the_results": {"notes": ["Through its 6 F, Cu shares corners with 6 Ni. Through its 6 F, Ni shares corners with 6 Cu.", "The relaxed crystal is itself among the listed phases, one built by analogy with a form of CuPtF₆.", "Occupations of the d shells' natural orbitals, out of 1 for each spin, with U = 2.4 eV on Ni: Ni, majority 1.00 × 3, 0.98 × 2 and minority 1.00 × 2, 0.30 × 2, 0.18.", "The electrons with a U may settle in several states, and this is the lowest that a search found in this cell.", "The band gap is indirect, from the zone-boundary point k = (0.5, 0, 0.5) to Γ. Both edges of the gap belong to the minority spin. The least direct gap within one spin lies at the zone-boundary point k = (0.5, 0, 0.5). Here k is in the reciprocal axes of the conventional cell.", "The crystal has moments on Cu, which has no U, and in our tests on such compounds the gap in r²SCAN+U was typically a third of HSE06's."]}, "run_times": {"relaxation_and_ground_state": ["r²SCAN+U single point, 15 runs: from 5 s (8 atoms, 100 k-points, light settings) to 24 s (8 atoms, 100 k-points, spin-polarised) on 4 vCPUs (AMD EPYC), summing to 3.2 min.", "r²SCAN+U single point, 5 runs (spin-polarised, light settings): from 10 s (16 atoms, 64 k-points) to 19 s (32 atoms, 32 k-points) on 16 vCPUs (AMD EPYC), summing to 65 s.", "r²SCAN+U search for the lowest filling of the orbitals, 2 runs (8 atoms, 3×3×3 k-mesh, spin-polarised, light settings): 5 s to 2.1 min each on 4 vCPUs (AMD EPYC).", "r²SCAN+U relaxation, 2 runs (8 atoms): 6 s (432 k-points, 2 steps) and 16 s (6×6×6 k-mesh, spin-polarised, 7 steps) on 16 vCPUs (AMD EPYC).", "r²SCAN+U relaxation, 2 runs (8 atoms, 100 k-points): 10 s (8 steps) and 16 s (spin-polarised, 7 steps) on 4 vCPUs (AMD EPYC).", "r²SCAN+U single point (8 atoms, 100 k-points, spin-polarised): 13 s on 4 vCPUs (AMD EPYC).", "r²SCAN+U single point with band energies (8 atoms, 432 k-points, bands at 148 k-points, spin-polarised): 9 s on 16 vCPUs (AMD EPYC).", "r²SCAN+U single point with band energies (8 atoms, 432 k-points, bands at 26 k-points, spin-polarised): 14 s on 4 vCPUs (AMD EPYC).", "Together these used 51 vCPU-minutes."]}}